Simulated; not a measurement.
{"conductor": "NiSi (MnP type)", "space_group": "Pnma", "boundary": "(110) twin boundary", "disorientation_deg": 67, "guest": "Sn in place of Si", "series": ["The resistance that guests add to the (110) twin boundary of NiSi (MnP type)", "The resistance that Sn adds to conductors' grain boundaries"], "method": "Landauer transmission at zero bias between two semi-infinite perfect crystals, from plane-wave PAW DFT in our DFT code, in r²SCAN, PBEsol and LAK (the meta-GGA of Lebeda, Aschebrock and Kümmel), all on one structure. The junction's potential comes from a slab of 138 atoms, with about 15 Å or more of each crystal, k-points that span 38 Å or more, a Gaussian smearing of 0.1 eV and no search for lower electronic states. Each crystal's potential comes from a bulk run of its own. The plane waves fade out smoothly around 480 eV in r²SCAN, 360 eV in PBEsol and 570 eV in LAK. The conductance per area, G, is averaged over the electrons' energies at 300 K, with the atoms at rest, and is summed over 1,077 inequivalent k-points in r²SCAN, which the program refined. With G₁ and G₂ the perfect crystals' ballistic conductances, the specific resistance is 1/G − (1/G₁ + 1/G₂)/2, a formula that takes the arriving electrons' directions to be randomised. 1 fΩ m² is 10⁻¹⁵ Ω m². Those sizes and methods are of the cell with 2.94 guests per nm². The clean boundary has the same cutoffs, in its own repeat.", "structure_found_by": "The clean boundary is flat, ordered and at 0 K. 999 trials on interatomic potentials, ranked by the learned potential PET-MAD, proposed its forms, at the crystal's own composition. r²SCAN relaxed the best in a periodic bicrystal, whose boundaries are about 13 Å apart, and this is the lowest that ended soundly, or the simplest that ties with it. It was then set between two perfect crystals at r²SCAN's lattice, which were held at the offset of that bicrystal's grains, and r²SCAN relaxed the 18 Å between them again, in a slab with about 7 Å or more of each. At 1.47 guests per nm², a learned potential proposed the guest's sites, r²SCAN relaxed 5 of them, and the lowest sound one was taken. Each denser cell starts from that site in a smaller repeat, with no new search, so it needn't be the lowest form at its coverage, and whether it would form wasn't calculated. Every cell was relaxed as a bicrystal with guests at one of its two boundaries, whose grains could part and slide, and then between perfect crystals as the clean one was. The guests are an ordered array, and not a random one. The dilute guest had no moment over 0.1 μB, so no cell has spin.", "tests": "On 15 ordered grain boundaries in 11 conductors, 25 Å of each crystal in the slab changed the resistance by at most 0.5%. Relaxing a region about 10 Å thicker around each of those boundaries changed its resistance by at most 2%. As a second code, SIESTA with TBtrans repeated 200 of our smaller ordered boundaries in PBEsol, on the same structures and by the same formula. Of those, 95 had a guest, and 183 were drawn at random. It gave no result on 2 more. Our DFT code's whole resistance differed from SIESTA's by a median 1.3%, and by at most 20%. In seven null tests, in which the guest was the host's own atom in a shaken supercell, the resistance came within 1.5% of the clean boundary's, and our margin for a real change is twice that. Without the refined run, what the guests add in the main method moved by a median 0.2% of the clean boundary's resistance, and by at most 3%, in 51 cells of 19 cases. A null test at copper's coherent twin was then 3.6% off, so without that run the margin is 7% at a boundary that reflects under a tenth.", "lab_check": "We found no usable measurement of what a known amount of an impurity adds to a boundary's resistance. On elemental metals' clean boundaries this method missed its lab check, as in earlier studies, since real polycrystals resisted up to several times as much.", "the_dilute_site": {"about": "In r²SCAN, PBEsol and RPBE, on r²SCAN's structures, scaled to each method's lattice, at a fixed length and at 0 K. A negative energy favours the boundary over the guest's lowest such site in the bulk. In 20 tests, twice the area moved such an energy by about 0.04 eV on average (3 to 6% of the mean size), and by 0.2 eV at most. The lab check above isn't of these energies.", "sort": "in place of Si", "distance_from_the_boundary's_plane_A": 2.2, "segregation_energy_eV": {"r²SCAN": -0.12, "PBEsol": -0.1, "RPBE": -0.11}}, "by_coverage": [{"guests_per_nm2": 1.47, "guests'_spacing_along_their_rows_and_between_those_A": [8.3, 8.2], "doubts": ["Some of these results are doubtful; see the notes after them."], "results": {"r²SCAN": {"specific_resistance_fOhm_m2": 1.29, "conductance_per_fOhm_m2": 0.34, "perfect_crystal's_ballistic_conductance_per_fOhm_m2": 0.605, "percent_of_channels_reflected": 43.8, "program's_estimate_of_the_k_sum's_error_in_the_conductance_percent": 0.7}, "PBEsol": {"specific_resistance_fOhm_m2": 1.26, "conductance_per_fOhm_m2": 0.347, "perfect_crystal's_ballistic_conductance_per_fOhm_m2": 0.617, "percent_of_channels_reflected": 43.7, "program's_estimate_of_the_k_sum's_error_in_the_conductance_percent": 0.6}, "LAK": {"specific_resistance_fOhm_m2": 1.31, "conductance_per_fOhm_m2": 0.3357, "perfect_crystal's_ballistic_conductance_per_fOhm_m2": 0.599, "percent_of_channels_reflected": 44.0, "program's_estimate_of_the_k_sum's_error_in_the_conductance_percent": 0.6}}, "clean_boundary's_specific_resistance_fOhm_m2": {"r²SCAN": 1.17, "PBEsol": 1.15, "LAK": 1.19}, "added_resistance_fOhm_m2": {"r²SCAN": 0.12, "PBEsol": 0.11, "LAK": 0.12}, "added_as_percent_of_the_clean": {"r²SCAN": 10, "PBEsol": 10, "LAK": 10}, "agreement": "All 3 methods with a value have it raise the resistance, by 10%.", "in_r²SCAN": {"guest's_neighbours_within_1.25_times_its_shortest_bonds_A": {"Ni": [2.45, 2.45, 2.47, 2.53, 2.53, 2.56], "Si": [2.76, 2.81, 3.06]}, "widening_over_the_clean_boundary_A": 0.1, "grains'_slide_from_the_start_A": 0.0, "largest_change_in_a_distance_under_3.5_A_from_the_start_A": 0.02, "guest's_Bader_charge_e": 0.56}, "notes_on_the_results": {"doubts": ["In r²SCAN and PBEsol and LAK this cell or the clean one lacks the second, refined self-consistent run, so their difference is less sure."]}}, {"guests_per_nm2": 2.94, "guests'_spacing_along_their_rows_and_between_those_A": [5.6, 6.1], "doubts": ["Some of these results are doubtful; see the notes after them."], "results": {"r²SCAN": {"specific_resistance_fOhm_m2": 1.44, "conductance_per_fOhm_m2": 0.3238, "perfect_crystal's_ballistic_conductance_per_fOhm_m2": 0.605, "percent_of_channels_reflected": 46.5, "program's_estimate_of_the_k_sum's_error_in_the_conductance_percent": 0.6}, "PBEsol": {"specific_resistance_fOhm_m2": 1.4, "conductance_per_fOhm_m2": 0.3309, "perfect_crystal's_ballistic_conductance_per_fOhm_m2": 0.616, "percent_of_channels_reflected": 46.3, "program's_estimate_of_the_k_sum's_error_in_the_conductance_percent": 0.6}, "LAK": {"specific_resistance_fOhm_m2": 1.46, "conductance_per_fOhm_m2": 0.3195, "perfect_crystal's_ballistic_conductance_per_fOhm_m2": 0.6, "percent_of_channels_reflected": 46.7, "program's_estimate_of_the_k_sum's_error_in_the_conductance_percent": 0.6}}, "clean_boundary's_specific_resistance_fOhm_m2": {"r²SCAN": 1.17, "PBEsol": 1.15, "LAK": 1.19}, "added_resistance_fOhm_m2": {"r²SCAN": 0.26, "PBEsol": 0.25, "LAK": 0.28}, "added_as_percent_of_the_clean": {"r²SCAN": 23, "PBEsol": 22, "LAK": 23}, "agreement": "All 3 methods with a value have it raise the resistance, by 22% to 23%.", "in_r²SCAN": {"guest's_neighbours_within_1.25_times_its_shortest_bonds_A": {"Ni": [2.46, 2.46, 2.48, 2.54, 2.55, 2.57], "Si": [2.76, 2.83, 3.01]}, "widening_over_the_clean_boundary_A": 0.21, "grains'_slide_from_the_start_A": 0.03, "largest_change_in_a_distance_under_3.5_A_from_the_start_A": 0.18, "guest's_Bader_charge_e": 0.55}, "notes_on_the_results": {"doubts": ["In r²SCAN and PBEsol and LAK this cell or the clean one lacks the second, refined self-consistent run, so their difference is less sure."]}}], "the_boundary": {"about": "In r²SCAN, for the clean boundary in the periodic bicrystal. A bond joins unlike atoms within 2.94 Å. An atom is disturbed if its neighbours lie, as a root mean square, over a tenth of the shortest bond from their places in either grain.", "lattice_constants_A": [5.111, 3.345, 5.569], "energy_J_m2": 0.647, "excess_volume_A3_per_A2": -0.05, "repeat's_area_A2": 34.0, "the_boundary's_plane_is": "a glide plane", "disturbed_atoms_per_nm2": 35.3, "net_bonds_missing_per_nm2": 0.0, "shortest_distances_A": {"bicrystal": {"Ni–Ni": 2.6, "Ni–Si": 2.25, "Si–Si": 2.5}, "bulk": {"Ni–Ni": 2.64, "Ni–Si": 2.26, "Si–Si": 2.65}}}, "structure_at_2.94_guests_per_nm2": {"guest's_place_among_the_atoms_between_counted_from_0": 19, "repeat_in_the_plane_A": [[5.5689, 0.0, 0.0], [0.0, 6.1081, 0.0]], "lower_crystal": {"fills_the_heights_below_A": 3.448, "vectors_A": [[5.5689, 0.0, 0.0], [0.0, 6.1081, 0.0], [0.0, -1.8314, 2.7987]], "atoms_A": [["Ni", 2.433, 0.811, 2.769], ["Ni", -0.351, 1.968, 5.525], ["Ni", 0.329, 4.107, 6.924], ["Ni", 3.114, 2.95, 4.169], ["Si", -0.939, 1.543, 3.248], ["Si", 1.845, 1.237, 5.046], ["Si", 3.701, 3.375, 6.445], ["Si", 0.917, 3.682, 4.648]]}, "atoms_between_A": [["Si", 3.706, 5.214, 3.645], ["Ni", 0.336, 5.941, 4.123], ["Ni", 3.117, 2.958, 4.164], ["Si", 0.92, 3.688, 4.65], ["Si", 1.851, 1.245, 5.046], ["Ni", 5.219, 1.982, 5.528], ["Ni", 2.434, 5.097, 5.567], ["Si", 4.625, 5.818, 6.023], ["Si", 3.693, 3.38, 6.45], ["Ni", 0.334, 4.105, 6.938], ["Ni", 3.114, 1.131, 6.979], ["Si", 0.936, 1.849, 7.437], ["Si", 1.882, 5.506, 7.848], ["Ni", 5.182, 0.154, 8.224], ["Ni", 2.439, 3.259, 8.396], ["Si", 4.619, 4.01, 8.851], ["Si", 3.687, 1.524, 9.307], ["Ni", 0.305, 2.37, 9.653], ["Ni", 3.212, 5.376, 9.839], ["Sn", 0.808, 6.103, 10.393], ["Si", 1.928, 3.595, 10.688], ["Ni", 2.545, 1.428, 11.386], ["Ni", 5.27, 4.175, 11.438], ["Si", 4.633, 2.088, 11.669], ["Si", 3.812, 5.771, 12.243], ["Ni", 3.119, 3.588, 12.677], ["Ni", 0.335, 0.597, 12.828], ["Si", 0.985, 2.821, 13.097], ["Si", 1.823, 5.203, 13.679], ["Ni", 2.466, 1.296, 14.038], ["Ni", 5.21, 4.505, 14.042], ["Si", 4.601, 0.643, 14.664], ["Si", 3.697, 3.047, 14.938], ["Ni", 0.356, 2.349, 15.422], ["Ni", 3.126, 5.32, 15.594], ["Si", 0.916, 4.573, 15.987], ["Si", 1.855, 0.948, 16.343], ["Ni", 5.237, 0.186, 16.885], ["Ni", 2.457, 3.169, 16.908], ["Si", 4.646, 2.447, 17.346], ["Si", 3.735, 4.865, 17.814], ["Ni", 0.357, 4.143, 18.254], ["Ni", 3.136, 1.021, 18.276], ["Si", 0.95, 0.294, 18.786], ["Si", 1.878, 2.737, 19.174], ["Ni", 5.244, 2.008, 19.637], ["Ni", 2.459, 5.004, 19.712], ["Si", 4.664, 4.263, 20.187], ["Si", 3.733, 0.608, 20.572], ["Ni", 0.359, 5.984, 21.063], ["Ni", 3.141, 2.854, 21.096], ["Si", 0.943, 2.13, 21.569]], "upper_crystal": {"fills_the_heights_above_A": 21.776, "vectors_A": [[-5.5689, 0.0, 0.0], [0.0, -6.1081, 0.0], [0.0, 1.8314, 2.7987]], "atoms_A": [["Ni", 3.139, 5.3, 15.501], ["Ni", 5.923, 4.143, 18.256], ["Ni", 5.243, 2.004, 19.656], ["Ni", 2.458, 3.161, 16.9], ["Si", 6.511, 4.568, 15.98], ["Si", 3.727, 4.875, 17.777], ["Si", 1.871, 2.736, 19.177], ["Si", 4.655, 2.429, 17.379]]}}, "run_times": ["r²SCAN relaxation between two leads, in our DFT code (92 atoms): 12 s on one H200.", "r²SCAN relaxation of a bicrystal and its third vector, in our DFT code (144 atoms): 201 s on 32 vCPUs (AMD EPYC 9755).", "r²SCAN relaxation of a bicrystal and its third vector, in our DFT code (144 atoms): 18 s on one H200.", "r²SCAN relaxation between two leads, in our DFT code, 2 runs (92 to 184 atoms): 69 to 269 s each on 32 vCPUs (AMD EPYC, Intel Xeon).", "r²SCAN transmission in our DFT code, 2 runs (138 to 276 atoms): 1,313 to 8,435 s each on 32 vCPUs (AMD EPYC, AMD EPYC 9755).", "PBEsol transmission in our DFT code, 2 runs (138 to 276 atoms): 1,944 to 8,164 s each on 32 vCPUs (AMD EPYC, Intel Xeon).", "LAK transmission in our DFT code, 2 runs (138 to 276 atoms): 169 to 668 s each on one H100.", "LAK transmission in our DFT code (138 atoms): 4,557 s on 32 vCPUs (Intel Xeon).", "r²SCAN relaxation of a bicrystal and its third vector, in our DFT code, 2 runs (72 atoms): 42 to 133 s each on 16 vCPUs (AMD EPYC, AMD EPYC 9755).", "r²SCAN transmission in our DFT code (138 atoms): 144 s on one H100.", "PBEsol transmission in our DFT code (138 atoms): 146 s on one H100."]}